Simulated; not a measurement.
{"formula": "Zn4SeS3", "space_group": "P-43m", "property": "point defect", "of": {"defect": "S on Zn's site"}, "method": {"name": "HSE06 supercell at one k-point, with the atoms relaxed from where r²SCAN left them after a search in PBEsol, and corrected for its size, with r²SCAN's changes of energy in a larger supercell of 96 atoms", "program": "VASP 6.6.1, with our DFT code for the band gap and the permittivities, and pydefect 0.10.1 for the correction", "known_error": "This sort of defect wasn't checked systematically, but donors' levels deeper than 0.1 eV were 0.3 eV from measured ones on average, and anion vacancies' 0.5 eV; those tests had no larger supercell and no relaxation in the hybrid."}, "notes": ["Only the nearest neighbours are listed, so longer bonds may be left out.", "The remaining notes are on the crystal's structure and ground state.", "The gap in r²SCAN is typically 20 to 30% too narrow, by our tests."], "caution": "Some of these results are doubtful; see the notes after them.", "structure": {"cell": {"a": 5.459}, "sites": [["Zn", "4e", 0.2563, 0.2563, 0.2563], ["Se", "1a", 0, 0, 0], ["S", "3c", 0, 0.5, 0.5]], "relaxed_in": "r²SCAN", "starting_structure": "an ordered model of a disordered alloy, made by putting other elements into a structure from the Materials Project or the Crystallography Open Database and relaxing it with the learned potential PET-OMat"}, "values": {"host_band_gap_eV": 3.06, "stable_charges": [2, 1, 0, -1, -2], "transition_levels": [{"charges": "+2/+1", "above_valence_band_eV": 0.22, "below_conduction_band_eV": 2.84}, {"charges": "+1/0", "above_valence_band_eV": 0.74, "below_conduction_band_eV": 2.32}, {"charges": "0/-1", "above_valence_band_eV": 1.87, "below_conduction_band_eV": 1.19}, {"charges": "-1/-2", "above_valence_band_eV": 1.9, "below_conduction_band_eV": 1.16}], "capture_of_a_carrier": {"charge_before": -1, "captures": "hole", "zero_phonon_line_eV": 1.87, "relaxation_energy_eV": 1.46, "mean_phonon_energy_meV": 12, "huang_rhys_factor": 123.5, "classical_barrier_to_nonradiative_capture_eV": 0.03, "emission_peak_if_radiative_eV": null, "emission_width_at_300_K_eV": null}}, "ground_state": {"method": "r²SCAN", "program": "our DFT code", "energy_above_hull_meV_per_atom": 8, "magnetic_order": "none"}, "notes_on_the_results": {"notes": ["Charges from +4 to −2 were calculated, in a supercell of 48 atoms whose images lie 9.5 Å apart. There, at one mean-value k-point, away from Γ, VASP relaxed 25 defect structures with PBEsol, and then, with r²SCAN, the best at each charge that the defect held. A relaxation stops, often at its first step in the second functional, once it is predicted to gain under 4 meV more in the first or 8 meV in the second, and that gain is counted. One that runs out of steps may have up to 50 meV left. The size correction (after Kumagai and Oba) uses a static permittivity of 8.8.", "VASP then relaxed the perfect cell and six of the defect's structures in HSE06, on the same lattice. The perfect cell's atoms moved by up to 0.01 Å, which gained 0.00 eV, and the defect's structures were given the same moves beforehand. The valence-band top is the perfect cell's highest level, moved by r²SCAN's step from its k-point to the true top. The gap of 3.06 eV is HSE06's by our DFT code on r²SCAN's structure, plus the 0.03 eV by which relaxing widened it at the cell's k-point.", "With r²SCAN, VASP also relaxed the states that are stable or nearly so in a larger supercell, of 96 atoms whose images lie 13.4 Å apart, and corrected them likewise. That changed their energies by −0.09 eV at +2, −0.06 eV at +1, −0.04 eV at 0, −0.03 eV at −1 and +0.08 eV at −2. HSE06 wasn't run in that cell, and its energies at those charges are given the same changes. A still larger cell might move a level by up to as much again, either way.", "As the Fermi level rises through the gap, the defect's charge goes from +2 to +1, then 0, then −1, then −2. (+2/+1) lies 0.22 eV above the valence-band top and 2.84 eV below the conduction-band bottom. (+1/0) lies 0.74 eV above the valence-band top and 2.32 eV below the conduction-band bottom. (0/−1) lies 1.87 eV above the valence-band top and 1.19 eV below the conduction-band bottom. (−1/−2) lies 1.90 eV above the valence-band top and 1.16 eV below the conduction-band bottom.", "Counting from the valence-band top, the study from r²SCAN's energies, in HSE06's gap of 3.03 eV on r²SCAN's structure, has (+2/+1) at 0.12 eV; (+1/0) at 0.70 eV; (0/−1) at 1.78 eV; (−1/−2) at 1.92 eV.", "At a charge of +2, it has 2 S at 2.08 to 2.15 Å and 1 Se at 2.31 Å, where Zn had 3 S at 2.35 Å and 1 Se at 2.42 Å. At a charge of +1, with one unpaired electron and 82% of the atoms' spin on three S, it has 1 S at 2.07 Å and 1 Se at 2.26 Å, where Zn had 3 S at 2.35 Å and 1 Se at 2.42 Å, and lies 0.5 Å off the site. At a charge of 0, it has 1 Se at 2.31 Å and 2 S at 2.34 to 2.37 Å, where Zn had 3 S at 2.35 Å and 1 Se at 2.42 Å, and lies 0.8 Å off the site. At a charge of −1, with one unpaired electron and 55% of the atoms' spin on one S, it has 1 S at 2.04 Å and 1 Zn at 2.43 Å, where Zn had 3 S at 2.35 Å and 1 Se at 2.42 Å, and lies 1.4 Å off the site, and one S atom has moved 0.8 Å away from the defect's site. At a charge of −2, it has 1 S at 2.04 Å and 1 Zn at 2.26 Å, where Zn had 3 S at 2.35 Å and 1 Se at 2.42 Å, and lies 1.6 Å off the site, and one S atom has moved 1.0 Å away from the defect's site.", "The defect's own relaxation in HSE06 gained 0.06 eV at +3, 0.20 eV at +2, 0.12 eV at +1, 0.02 eV at 0, 0.03 eV at −1 and 0.03 eV at −2.", "At a charge of −1 the defect can capture a hole from the valence-band top, which frees 1.87 eV. The atoms then move, by 10.9 amu^½ Å in mass-weighted distance, and give 1.46 eV to phonons, so the emission peaks at 0.41 eV. Of that relaxation, 0.11 eV is the correction for the cell's size, mostly for the ions' polarisation beyond it. The motion and its forces are only those within the cell. By the forces that set off that motion, the phonons' mean energy is 12 meV, and so the Huang–Rhys factor is 124. That makes the band 0.31 eV wide at half its height in the cold, and 0.65 eV at 300 K. The two states' parabolas cross 0.03 eV up, which is the classical barrier to capture without light. Any error in HSE06's gap passes into these energies. Stiff modes rule the phonons' mean energy, so the Huang–Rhys factor is a lower bound. By these energies so much of what the capture frees goes to phonons that it would hardly give light, so its peak and width are only for information. In our one test, HSE06 put the emission of C in GaN 0.6 eV too low.", "That near the valence-band top, and at so high a charge, (+2/+1) may not lie in the gap at all, given the error of the correction for the cell's size.", "The charge −1 is stable by only 0.01 eV, which is within this method's error, so it may not be stable at all. HSE06 often makes so wide a gap too narrow, by a few tenths of an eV or, in the widest, by over 2 eV, so levels may lie further from one edge or both than is given, and one just inside the true gap may be missed."]}, "run_times": {"this_property": ["Our DFT code, r²SCAN single point (8 atoms, 54 k-points): 4 s on 4 vCPUs (AMD EPYC).", "Our DFT code, HSE06 single point with band energies (8 atoms, 54 k-points, bands at 1 k-point): 17 s on 16 vCPUs (AMD EPYC).", "Our DFT code, r²SCAN single point with band energies (8 atoms, 108 k-points, bands at 4 k-points): 7 s on 4 vCPUs (AMD EPYC).", "Our DFT code, r²SCAN DFPT Γ-point phonons, permittivity and Born charges with their ground state (8 atoms, 5×5×5 k-mesh, 5×5×5 k-mesh for the density and further k-points of its own for the field's response): 19 s on 16 vCPUs (AMD EPYC).", "pydefect, finite-size charge corrections, 34 runs: 2 to 3 s each on 4 vCPUs, summing to 80 s.", "Its runs, timed or not, include those on the perfect crystal, and the semilocal search for the defect's structures."]}}